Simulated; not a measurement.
{"formula": "BaSr3F8", "space_group": "Pm-3m", "property": "point defect", "of": {"defect": "Tb on Sr's site"}, "method": {"name": "r²SCAN supercell at one k-point, searched from several starting structures in PBEsol, corrected for its size, and set against HSE06's band edges, with the 4f electrons of Tb held in the core, as many as Tb³⁺ has", "program": "VASP 6.6.1, with our DFT code for the band edges and the permittivity, and pydefect 0.10.1 for the correction", "known_error": "This sort of defect wasn't checked systematically, but donors' levels deeper than 0.1 eV were 0.4 eV from measured ones on average, and anion vacancies' 0.6 eV; any level at which the 4f shell of Tb gains or loses an electron is missing, and so is any charge that needs one; formation energies were 0.5 eV off for Schottky and Frenkel pairs, nearly all in halides, and a like calculation of neutral oxygen vacancies was 0.8 eV off."}, "notes": ["The remaining notes are on the crystal's structure and ground state.", "The gap of a halide in r²SCAN is typically 25 to 35% too narrow, by our tests."], "caution": "Some of these results are doubtful; see the notes after them.", "values": {"host_band_gap_eV": 8.62, "stable_charges": [1, 0], "further_charges_may_be_stable": true, "transition_levels": [{"charges": "+1/0", "above_valence_band_eV": null, "below_conduction_band_eV": null}], "formation_energy_with_fermi_level_at_valence_band_top_eV": {"+1": -6.92, "0": null, "-2": 18.35, "-3": 27.41}, "formation_energy_with_fermi_level_in_mid_gap_eV": -2.61, "growth_for_these_energies": {"favours_the_defect": "most", "chemical_potentials_from_elements_at_0_K_eV": {"Tb": 0.0, "Sr": -0.44}, "in_equilibrium_with": ["the phases into which the crystal would decompose, in its place", "elemental Tb", "solid BaF₂ from the Materials Project", "solid SrF₂ from the Materials Project", "solid Ba₄Tb₃F₁₇ (structure by analogy)"]}, "unpaired_electrons_outside_4f_shells": {"+1": 0, "0": 1}}, "structure": {"cell": {"a": 5.894}, "sites": [["Ba", "1a", 0, 0, 0], ["Sr", "3c", 0, 0.5, 0.5], ["F", "8g", 0.2574, 0.2574, 0.2574]], "relaxed_in": "r²SCAN", "starting_structure": "a calculated one from the Alexandria database"}, "ground_state": {"method": "r²SCAN", "program": "our DFT code", "energy_above_hull_meV_per_atom": 14, "magnetic_order": "none"}, "notes_on_the_results": {"notes": ["Charges from +1 to −3 were calculated, in a supercell of 48 atoms whose images lie 10.2 Å apart. There, at one mean-value k-point, away from Γ, VASP relaxed 17 defect structures with PBEsol, and then, with r²SCAN, the best at each charge that the defect held. A relaxation stops, often at its first step in the second functional, once it is predicted to gain under 4 meV more in the first or 8 meV in the second, and that gain is counted. One that runs out of steps may have up to 50 meV left. The size correction (after Kumagai and Oba) uses a static permittivity of 7.0.", "Aligned by the mean electrostatic potential, HSE06's valence-band top lies 1.02 eV below r²SCAN's, and its conduction-band bottom 0.39 eV above r²SCAN's, whose gap is 7.22 eV with the supercell's settings. Unless it is said below, a deep level stays put while those edges move, so its depth changes by that edge's shift.", "It isn't known whether the defect can turn negative.", "At a charge of +1, it has 8 F at 2.33 Å, where Sr had 8 F at 2.53 Å. At a charge of 0 the defect has the localised electron. 87% of its orbital is on one Tb. The Tb's 8 bonds to F, of 2.33 Å, lengthen by 0.14 Å.", "The competing phases have Tb only as trivalent, so a real phase with another valence could raise the defect's least cost. These energies put the crystal 14 meV per atom above its competing phases of other formulas, which is within the functional's error, so it is taken as level with them, which narrows the chemical potentials' range or fixes them.", "The following capture's numbers are only for information, and aren't settled, since the energy of one of its two charges isn't. At a charge of 0 the defect can capture a hole from the valence-band top, which frees 7.59 eV. The atoms then move, by 2.4 amu^½ Å in mass-weighted distance, and give 1.57 eV to phonons, so the emission peaks at 6.01 eV. Of that relaxation, 0.71 eV is the correction for the cell's size, mostly for the ions' polarisation beyond it. The motion and its forces are only those within the cell. By the forces that set off that motion, the phonons' mean energy is 42 meV, and so the Huang–Rhys factor is 38. That makes the band 0.60 eV wide at half its height in the cold, and 0.74 eV at 300 K. The two states' parabolas cross 5.8 eV up, which is the classical barrier to capture without light. Any error in HSE06's gap passes into these energies.", "The 4f electrons of Tb are held in the core, so any band edge, level or trapping that they would bring is left out. At a charge of −1 the extra electrons spread widely from each of the search's usual starting structures that settled in PBEsol, whose conduction band lies too low. So three distorted starting structures were relaxed again at a k-point where that band lies 0.62 eV higher. The lowest structure that kept those electrons localised gave no such state back at the usual k-point, with its atoms held. A DX centre isn't ruled out.", "At a charge of 0 the electron settles deeply on Tb, whose empty d levels r²SCAN may put far too low, so that charge's energy and levels aren't settled.", "These numbers aren't settled, and are only for information. With the Fermi level at the valence-band top, the formation energy came out at 0.67 eV at a charge of 0. A localised carrier's energy is from an orbital of the distorted cell without it, and moves with its band edge from r²SCAN to HSE06. Counted from the valence-band top, the runs put the level (+1/0) at 7.59 eV.", "F₂ is taken as no richer than at 1000 K and 1 bar, and all else is at 0 K. With the Fermi level less than 6.92 eV above the valence-band top its energy is below zero, so it would form until it had pushed the Fermi level back.", "Only the nearest neighbours are listed, so longer bonds may be left out. HSE06 often makes so wide a gap too narrow, by a few tenths of an eV or, in the widest, by over 2 eV, so levels may lie further from one edge or both than is given, and one just inside the true gap may be missed. The edges' error also passes into the formation energies of charged states, and of those with a shallow or localised carrier."]}, "run_times": {"this_property": ["Our DFT code, r²SCAN single point (12 atoms, 54 k-points): 6 s on 4 vCPUs (AMD EPYC).", "Our DFT code, HSE06 single point (12 atoms, 32 k-points): 12 s on 16 vCPUs (AMD EPYC).", "Our DFT code, r²SCAN single point with band energies (12 atoms, 5×5×5 k-mesh, bands at 4 k-points): 7 s on 4 vCPUs (AMD EPYC).", "Our DFT code, r²SCAN DFPT Γ-point phonons, permittivity and Born charges with their ground state (12 atoms, 54 k-points, further k-points of its own for the field's response): 15 s on 16 vCPUs (AMD EPYC).", "pydefect, finite-size charge corrections, 27 runs: 2 to 3 s each on 4 vCPUs (AMD EPYC), summing to 64 s.", "Its runs, timed or not, include those on the perfect crystal, and any on an element, but not those behind its hull of competing phases."]}}